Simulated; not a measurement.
{"formula": "Ca2SnTe3", "space_group": "Immm", "property": "band gap under pressure", "method": {"name": "r²SCAN+rVV10, from cells of slightly less and more volume with the shape and atoms relaxed, at 0 K", "program": "dft", "known_error": "In our tests of r²SCAN on nine mostly stiff crystals without moments, the gap's dE/d ln V was on average 1.0 eV from the measured one and its dE/dP 7 meV per GPa, though a soft crystal's error per GPa can be many times that."}, "notes": ["The slopes leave out spin–orbit coupling, which can change them.", "The remaining notes are on the crystal's structure and ground state.", "The gap in r²SCAN+rVV10 is typically 20 to 30% too narrow, by our tests."], "caution": "Some of these results are doubtful; see the notes after them.", "structure": {"cell": {"a": 4.493, "b": 6.347, "c": 13.545}, "sites": [["Ca", "4i", 0, 0, 0.3342], ["Sn", "2a", 0, 0, 0], ["Te", "2d", 0.5, 0, 0.5], ["Te", "4j", 0.5, 0, 0.1673]], "relaxed_in": "r²SCAN+rVV10", "starting_structure": "a calculated one from the Alexandria database"}, "values": {"gap_slope_with_pressure_meV_per_GPa": -31.8, "gap_slope_with_log_volume_eV": 1.37, "least_direct_gap_slope_with_log_volume_eV": 0.79, "hydrostatic_bulk_modulus_GPa": 43.1}, "ground_state": {"method": "r²SCAN+rVV10", "program": "dft", "energy_above_hull_meV_per_atom": 27, "band_gap_eV": 1.32, "band_gap_with_spin_orbit_eV": 1.25, "magnetic_order": "none"}, "notes_on_the_results": {"notes": ["With 2% less and more volume (steps of 0.02 in ln V), and the shape and atoms relaxed, the pressure changes by +0.90 and −0.83 GPa, which is a bulk modulus of 43.1 GPa. Each 1% of volume changes a by 0.35%, b by 0.33% and c by 0.32%.", "The r²SCAN+rVV10 gap changes by −28 meV when squeezed and by +26 meV when stretched, so dE/d ln V is 1.37 eV and dE/dP is −31.8 meV per GPa.", "The least direct gap changes by −17 meV when squeezed and by +15 meV when stretched, so its dE/d ln V is 0.79 eV and its dE/dP is −18.4 meV per GPa.", "A slope of under 1 eV in the volume is within the method's error, so even its sign is unsure."]}, "run_times": {"this_property": ["r²SCAN+rVV10 relaxation in a fixed cell, 6 runs (6 atoms, 192 k-points): from 7 s to 9 s (both of those: 2 steps) on 16 vCPUs (AMD EPYC), summing to 48 s.", "r²SCAN+rVV10 single point with band energies, 3 runs (6 atoms, 48 k-points, bands at 47 k-points): 10 to 15 s each on 4 vCPUs (AMD EPYC), summing to 36 s.", "Together these used 15 vCPU-minutes."]}}